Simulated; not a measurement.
{"formula": "Tb3Au3Ga8", "space_group": "Immm", "property": "Mössbauer parameters", "of": {"nucleus": "197Au"}, "method": {"name": "r²SCAN", "program": "our DFT code", "known_error": "Those of linear gold(I) were 11 to 38% too small, and those of square-planar gold(III) up to 1.9 mm/s off, most of all where the measured one is near zero."}, "notes": ["Spin–orbit coupling is left out, which can move the gradients at and beside Au. In our tests it moved some heavy elements' by next to nothing, and Bi's in Bi₂Se₃ by over half.", "The remaining notes are on the crystal's structure and ground state.", "Tb is calculated as trivalent, with its 4f electrons held in the core, so their moment and levels are left out. Its PAW file is pslibrary's, regenerated with an added f projector that was set by agreement with VASP.", "The ground state's values with spin–orbit coupling are our DFT code's without it, plus the changes that VASP finds in r²SCAN, since our DFT code can't add it with our PAW files that hold 4f electrons in the core."], "structure": {"cell": {"a": 4.299, "b": 9.574, "c": 12.704}, "sites": [["Tb", "2a", 0, 0, 0], ["Tb", "4i", 0, 0, 0.3076], ["Au", "2d", 0.5, 0, 0.5], ["Au", "4h", 0, 0.2093, 0.5], ["Ga", "8l", 0, 0.2797, 0.1409], ["Ga", "8l", 0, 0.3711, 0.3372]], "relaxed_in": "r²SCAN", "starting_structure": "a calculated one from the Materials Project"}, "values": {"sites": {"Au1": {"isomer_shift_mm_per_s": null, "quadrupole_splitting_mm_per_s": 0.91, "Vzz_1e21_V_per_m2": 8.48, "asymmetry": 0.3, "Vzz_axis": "along b"}, "Au2": {"isomer_shift_mm_per_s": null, "quadrupole_splitting_mm_per_s": 0.42, "Vzz_1e21_V_per_m2": 3.97, "asymmetry": 0, "Vzz_axis": "along a"}}}, "ground_state": {"method": "r²SCAN", "program": "our DFT code", "energy_above_hull_meV_per_atom": 39, "magnetic_order_without_4f_moments": "none"}, "notes_on_the_results": {"notes": ["The parameters are for atoms at rest. Velocities are for the γ ray of 77.3 keV. The splitting has the sign of eQVzz, for the ground level's tabulated quadrupole moment Q of +547 mb (Stone, IAEA, INDC(NDS)-0833, 2021). A site's number counts its element's sites in the structure's order.", "At Au1 the isomer shift comes out as +1.44 mm/s.", "At Au2 the isomer shift comes out as +2.03 mm/s.", "By Löwdin's projections in our DFT code, Au1's d orbitals hold 9.60 electrons, and dxy + dx²−y² − (dxz + dyz)/2 − dz² is +0.04, with z along the axis of Vzz; Au2's d orbitals hold 9.57 electrons, and dxy + dx²−y² − (dxz + dyz)/2 − dz² is −0.03, with z along the axis of Vzz. These counts move charge from anions to cations, so they compare only between sites with like neighbours, and to about 0.03 electron. A positive imbalance makes Vzz more positive, but uneven p orbitals, which aren't counted, often outweigh it.", "The isomer shift is against a source in Pt, from the density at the nucleus by a straight line that is fitted to the measured shifts of 12 sites. It misses those by nearly a fifth of their range, so the shift isn't given as a value. Any hyperfine field from the 4f moments of Tb is left out."]}, "run_times": {"this_property": ["Our DFT code, r²SCAN single point with electric field gradients (14 atoms, 675 k-points): 88 s on 4 vCPUs (Intel Xeon).", "Our DFT code, r²SCAN single point with electric field gradients on a coarser k-mesh as a check (14 atoms, 400 k-points): 1.7 min on 4 vCPUs (Intel Xeon).", "Our DFT code, r²SCAN single point (14 atoms, 400 k-points): 35 s on 16 vCPUs (AMD EPYC).", "Together these used 22 vCPU-minutes."]}}